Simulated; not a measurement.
{"formula": "Pd3In2Se2", "space_group": "R-3m", "property": "optical response and colour of a metal", "method": {"name": "r²SCAN", "program": "dft", "known_error": "In our tests on 21 metals, its reflectance near 633 nm missed the measured one by 4 percentage points in the median, but by 19 to 28 in copper, TiN and AuAl₂, and in an earlier test by 38 in VN."}, "notes": ["The spectrum is that of independent particles, without local fields or spin–orbit coupling. The free electrons' damping isn't calculated, but taken as 0.1 eV. The transitions between bands are smeared by 0.1 eV, and their lifetimes, which would smooth peaks and dips, are left out.", "A reflectance is a flat surface's at normal incidence, and the colour is that of its mirror reflection in daylight. They and ε are means over polarisations. The film is free-standing and has that mean ε, and the sunlight is AM1.5G. The sphere is far smaller than the wavelength, and a value for a range is a mean over photon energy. The dip is the lowest clear local minimum from 390 to 750 nm, and its place is only rough.", "The lowest plasmon is taken as the first energy at which ε₁ rises through zero with an ε₂ under 2, or under 5 if that zero is sharp. The strongest peak of energy loss can lie far higher. Over 8 eV ε₁ often grazes zero, so the plasmon can be many eV wide, and another zero could have counted. Its energy hasn't been tested against measurement."], "structure": {"cell": {"a": 5.779, "c": 14.405}, "sites": [["Pd", "9d", 0.5, 0, 0.5], ["In", "3a", 0, 0, 0], ["In", "3b", 0, 0, 0.5], ["Se", "6c", 0, 0, 0.2916]], "relaxed_in": "r²SCAN", "starting_structure": "a guess, made by putting other elements into another crystal's structure, and relaxing or resizing it with learned potentials"}, "values": {"unscreened_plasma_energy_of_free_electrons_eV": 2.9, "least_unscreened_plasma_energy_over_polarisations_eV": 2.79, "polarisation_of_plasmon_and_onset": "none, as they are those of the mean ε", "lowest_plasmon_eV": 12.6, "interband_onset_eV": null, "reflectance_percent": {"450 nm": 38, "550 nm": 45, "633 nm": 45, "650 nm": 46}, "permittivity_at_633_nm": {"ε1": 2.0, "ε2": 12}, "dip_in_reflectance": {"wavelength_nm": 420, "reflectance_percent": 36}, "interband_ε2": {"0.5 eV": 80, "0.75 eV": 35, "1 eV": 23, "1.25 eV": 15, "1.5 eV": 13, "2 eV": 12, "3 eV": 9.4, "5 eV": 6.1}, "colour_CIELAB": {"L*": 72, "a*": -4, "b*": 6, "C*": 7}, "sunlight_absorbed_by_an_opaque_piece_percent": 49, "daylight_through_a_10_nm_film_percent": 34, "width_of_hyperbolic_range_eV": 0.0, "absorption_of_a_small_sphere_in_water_um2_per_um3": {"400 to 700 nm": 19, "700 to 1350 nm": 8.1}, "mean_interband_ε2_from_800_to_2500_nm": 28}, "ground_state": {"method": "r²SCAN", "program": "dft", "energy_above_hull_meV_per_atom": 69, "magnetic_order": "none"}, "notes_on_the_results": {"notes": ["The free electrons' plasma energy is 2.90 eV (3.0 across c and 2.8 along c). The mean ε₁ first rises through zero at 1.51 eV, but with an ε₂ of 14 that is too damped to count as a plasmon. The lowest zero that is sharp, or has little loss, is the plasmon at 12.60 eV.", "Up to 8 eV, the mean ε₂ of the transitions between bands has a local peak of 13 at 3.4 eV. It is already over 1 at 0.3 eV, the lowest energy that is looked at, so no onset is given. A clear window, in which it stays under 1 just above the plasmon, is looked for only where the plasmon lies under 5 eV.", "At 633 nm, by axis, ε is −1.2 + 12i across c and 8.3 + 12i along c. Depending on the polarisation, it reflects 47% across c and 40% along c, a contrast of 7 points.", "The absorption of a small sphere of it in water has no strong, clear peak between 0.5 and 5 eV, but rises to 75 μm² per μm³ by 5 eV. The sphere's plasmon needs ε₁ near −3.5 and a small ε₂.", "From 1.26 eV to 2.02 eV, ε₁ is negative for one polarisation and positive for another, and that is the widest of several such stretches. But to count as hyperbolic it has to be larger in size than ε₂ in both, and no such range is 0.05 eV wide. Within that stretch it comes nearest at 1.37 eV, where ε is −5.5 + 17i across c and 2.7 + 8.4i along c."]}, "run_times": {"this_property": ["r²SCAN single point with independent-particle optics (7 atoms, 432 k-points, 114 bands, k·p interpolation between the k-points): 76 s on 4 vCPUs (AMD EPYC)."]}}